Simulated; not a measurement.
{"formula": "CoMnV4O12", "space_group": "P1", "property": "lattice thermal conductivity", "of": {"temperature_K": 600}, "method": {"name": "the phonons' Boltzmann equation with three-phonon, four-phonon and isotope scattering but none by spins, and wave-like tunnelling between branches, on forces from r²SCAN+U", "program": "The DFT code, phono3py 4.13 and FourPhonon 1.3, with our own scripts for the force constants", "known_error": "In our tests near 300 K, some in PBEsol, crystals that were too anharmonic for this method or had imaginary modes came out at 0.3 to 4 times the measured value."}, "notes": ["The crystal is taken as perfectly ordered, and any mixing of its elements on one kind of site, as in a solid solution, would usually lower the conductivity, and greatly if their masses differ widely.", "The forces are those of the ferromagnetic state that was calculated, at 0 K. Heat that the spins carry is left out, and so is their scattering of phonons. That scattering would lower the lattice's part, above all where the spins are disordered. In our test at 300 K, MnF₂, MnO and MnTe, and NiO and Fe₂O₃ with a U, came out at 0.7 to 1.4 times their measured conductivities, but Cr₂O₃ at 3.4 times.", "An element's sites are numbered in the order in which the structure lists them.", "Wavevectors q are in the reciprocal axes of the conventional cell.", "The remaining notes are on the crystal's structure and ground state.", "In our tests on oxides, the gap in r²SCAN with a U missed measured ones by 0.5 eV on average, and was about as often too wide as too narrow.", "r²SCAN+U can choose the wrong magnetic order, or give one to a crystal that really has none.", "With a U, an order of the d orbitals can distort a crystal far more than it really does."], "caution": "Some of these results are doubtful; see the notes after them.", "values": {"conductivity_W_per_m_K": null}, "structure": {"cell": {"a": 5.811, "b": 6.754, "c": 6.766, "alpha": 83.77, "beta": 74.69, "gamma": 74.46}, "sites": [["Co", "1a", 0, 0, 0], ["Mn", "1a", 0.4983, 0.1739, 0.826], ["V", "1a", 0.0076, 0.8804, 0.5231], ["V", "1a", 0.4955, 0.2932, 0.299], ["V", "1a", 0.504, 0.7016, 0.7037], ["V", "1a", 0.99, 0.4761, 0.1225], ["O", "1a", 0.0271, 0.9981, 0.2952], ["O", "1a", 0.1014, 0.286, 0.954], ["O", "1a", 0.2002, 0.4391, 0.2785], ["O", "1a", 0.3021, 0.731, 0.5419], ["O", "1a", 0.381, 0.892, 0.8718], ["O", "1a", 0.474, 0.1716, 0.5248], ["O", "1a", 0.5255, 0.475, 0.8242], ["O", "1a", 0.6161, 0.1259, 0.1079], ["O", "1a", 0.6972, 0.4545, 0.271], ["O", "1a", 0.7994, 0.7225, 0.5608], ["O", "1a", 0.8984, 0.0475, 0.7138], ["O", "1a", 0.9659, 0.7053, 0.0066]], "relaxed_in": "r²SCAN+U (U = 2.3 eV on Co, 1.7 eV on Mn and 1 eV on V)", "starting_structure": "a calculated one from the Materials Project"}, "ground_state": {"method": "r²SCAN+U", "program": "dft", "energy_above_hull_meV_per_atom": 0, "magnetic_order": "ferromagnetic"}, "notes_on_the_results": {"notes": ["The conductivity isn't settled, since at 600 K the calculated widths of its phonons are on average 8.2% of their frequencies, and we trust this perturbation theory only up to 8%. Without four-phonon scattering, whose calculated rates are unsure once they are so high, the mean width would be 5.0%. The fitted force constants give no imaginary phonon.", "The solution itself came to 1.55 W/(m K), as a mean over directions. That and the figures below may be far off, and count as no values. In our tests, crystals that were too anharmonic mostly came out at 0.4 to 0.9 times their measured conductivities, but CuI at 4 times. The force constants were fitted to the forces in 296 randomly displaced supercells, with Born charges found by perturbation theory with PBEsol+U, on the crystal as relaxed in that, with a U of 3.32 eV on Co, 3.9 eV on Mn and 2.4 eV on V.", "By direction, the solution came to 2.06 W/(m K) along a, 1.38 along b and 1.39 along c, and its principal values are 1.25, 1.34 and 2.07. The lowest lies 41° from the normal to a and c.", "The heat capacity is 2.74 MJ/(m³ K). In displacements as large as classical thermal motion's, the cubic forces are 22% of the harmonic ones. The strongest bonds set that figure, which says little of a loosely held atom. Over all the modes, most of which carry little heat, the phonons' widths are on average 8.2% of their frequencies, and would be 5.0% without four-phonon scattering. Four-phonon collisions make 41% of the scattering of those that carry the heat.", "Half of the heat is carried by phonons below 80 cm⁻¹, and nine tenths below 758, in a spectrum that reaches 1007 and whose widest gap runs from 405 to 490. Half is carried by free paths of over 1.5 nm, in modes that hold 2.7% of the heat capacity. Half is carried by phonons that are faster than 2.6 km/s, and half by those that live longer than 0.66 ps. These medians follow whichever modes still carry the heat, so more scattering can raise them.", "By frequency, in steps of 100 cm⁻¹ from zero, the shares of the heat are 55, 18, 5, 3, 0, 3, 1, 8 and 5%, with 2% above 900. By branch, counted from the lowest at each wavevector, the first 6 carry 15, 22, 12, 3, 3 and 2%, and the other 48 together 44%.", "These are the 8 modes with the largest shares of the heat on this mesh of 441 wavevectors, each with its number of equivalent wavevectors, its frequency, speed and lifetime, and their joint share: branch 2 at q = (1/9, 0, 0), ×2, 20 cm⁻¹, 2.8 km/s, 21 ps, 2.6%; branch 2 at q = (0, 0, 1/7), ×2, 21 cm⁻¹, 2.9 km/s, 14 ps, 2.0%; branch 3 at q = (0, 0, 1/7), ×2, 38 cm⁻¹, 4.7 km/s, 5.2 ps, 2.0%; branch 1 at q = (0, 0, 1/7), ×2, 19 cm⁻¹, 2.7 km/s, 15 ps, 1.8%; branch 2 at q = (0, 1/7, 0), ×2, 22 cm⁻¹, 3.0 km/s, 10 ps, 1.7%; branch 3 at q = (0, 1/7, 0), ×2, 38 cm⁻¹, 4.7 km/s, 4.1 ps, 1.6%; branch 1 at q = (0, 1/7, 0), ×2, 19 cm⁻¹, 2.6 km/s, 11 ps, 1.4%; branch 2 at q = (1/9, 0, 1/7), ×2, 27 cm⁻¹, 2.9 km/s, 9.2 ps, 1.2%. The modes nearest Γ also stand for the longer waves that the mesh misses, so their shares, and those of the lowest frequencies, depend on the mesh. The four-phonon rates are sampled at random, so the lifetime and share of a mode that is scattered mostly that way can be far off.", "It would be 49% higher without four-phonon scattering, the same with one isotope of each element, and the same by relaxation times, which treat every collision as resisting the flow. Tunnelling between modes gives 47% of it, or 0.72 W/(m K), which is left out of the shares of the heat above. Our own correction for the longest sound waves, which phono3py's mesh samples poorly, gives 6% of the conductivity. In grains of 100 nm, whose walls scatter every phonon, it is 1.49 W/(m K), or 96% as much. That includes 0.73 W/(m K) of tunnelling, which was calculated again with the walls' scattering added to the modes' widths. Of the heat in those grains, tunnelling aside, half is carried below 97 cm⁻¹ and nine tenths below 763, and the lowest three branches carry 45%. With tunnelling, the conductivity within such a grain is 1.99 W/(m K) along a, 1.33 along b and 1.31 along c. Tunnelling isn't calculated again for the mean values without four-phonon scattering and with one isotope of each element, but is held at 0.72 W/(m K).", "By the fitted force constants, the lowest optical mode at Γ is 74 cm⁻¹, with 57% of its kinetic energy on O (11% on O7 and 10% on O4) and 41% on V (11% on V3 and 10% on V1); and the lowest mode of the waves that double the cell, at q = (0, 1/2, 1/2), is 25 cm⁻¹, with 56% of its kinetic energy on O and 43% on V (11% on V4 and 11% on V1). Under 40 cm⁻¹ the fit can be off by tens of cm⁻¹, and can hide a weak instability. A mode can be low because its atoms are heavy, so these shares needn't show which atom is held most loosely.", "At 600 K its phonons are strongly damped. Heat then also shifts their frequencies, which is left out, and can change the value by a third or more.", "A separate calculation of its harmonic spectrum, by frozen waves, found no imaginary mode at its own wavevectors.", "The remaining notes are on the crystal's structure and ground state.", "The crystal's structure is within 0.1 Å of space group C2.", "The crystal's relaxation began in space group C2 with 18 atoms in the primitive cell, and didn't keep that symmetry."]}, "run_times": {"this_property": ["Drawing of randomly displaced supercells: 6 s on 4 vCPUs (AMD EPYC).", "r²SCAN+U single point, 300 runs (spin-polarised): from 21 s (54 atoms, 2×2×2 k-mesh) to 12 min (90 atoms, 6 k-points) on 16 vCPUs, summing to 9.2 h.", "PBEsol+U single point, 4 runs (18 atoms, spin-polarised): from 10 s (24 k-points, light settings) to 41 s (36 k-points) on 4 vCPUs (Intel Xeon 6975P-C), summing to 89 s.", "PBEsol+U search for the lowest filling of the orbitals, 2 runs (18 atoms, 12 k-points, spin-polarised, light settings): 23 s to 7.2 min each on 4 vCPUs (Intel Xeon).", "PBEsol+U relaxation (18 atoms, 36 k-points, spin-polarised, 7 steps): 5.3 min on 4 vCPUs (AMD EPYC 7571).", "PBEsol+U relaxation (18 atoms, 175 k-points, spin-polarised, 2 steps): 49 s on 16 vCPUs (AMD EPYC).", "PBEsol+U single point with band energies, 3 runs (18 atoms, 175 k-points, spin-polarised): from 34 s (bands at 31 k-points) to 53 s (bands at 157 k-points) on 16 vCPUs (AMD EPYC), summing to 2.0 min.", "PBEsol+U DFPT permittivity and Born charges with their ground state (18 atoms, 72 k-points, 288-point k-mesh for the field's response in a reduced basis, spin-polarised): 21 min on 16 vCPUs (AMD EPYC).", "phono3py and FourPhonon, phonon Boltzmann transport with three-phonon scattering and randomly sampled four-phonon processes, after a fit of force constants to given forces (18 atoms, 441 three-phonon q-points): 39 min on 32 vCPUs (Intel Xeon).", "Together these used 175 vCPU-hours."]}}